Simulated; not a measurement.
{"formula": "NiMn5O12", "space_group": "C2/m", "property": "Bader charges", "method": {"name": "r²SCAN+U+rVV10 (U = 2.4 eV on Ni and 1.7 eV on Mn), with Bader's analysis of the density", "program": "our DFT code", "known_error": "In our tests on over 100 crystals, our DFT code's and VASP's mean charges of an element differed by 0.01 e in the median, and by about 0.3 e at most, in perchlorates, where our DFT code's match a calculation with all the electrons."}, "notes": ["Sites are numbered by element in the order of the structure's list, and are given only where an element's atoms differ by 0.05 e or more.", "A Bader charge is not an oxidation state: in a salt it's usually smaller, and in an alloy it also counts how the atoms share the space.", "Our own script averages the atoms' charges, and gives any maximum of the density on a bond between two like atoms of a non-metal or metalloid to those atoms.", "The remaining notes are on the crystal's structure and ground state.", "In our tests on oxides, the gap in r²SCAN with a U missed measured ones by 0.5 eV on average, and was about as often too wide as too narrow.", "r²SCAN+U+rVV10 can choose the wrong magnetic order, or give one to a crystal that really has none."], "values": {"mean_charges_e": {"Ni": 1.54, "Mn": 1.99, "O": -0.96}, "charges_of_unlike_sites_e": {"O1": -0.99, "O2": -0.92, "O3": -0.92, "O4": -1.0}, "mean_basin_volumes_Å3": {"Ni": 6.8, "Mn": 6.8, "O": 12.1}}, "structure": {"cell": {"a": 4.934, "b": 8.546, "c": 8.959, "beta": 100.58}, "sites": [["Ni", "2a", 0, 0, 0], ["Mn", "2d", 0, 0.5, 0.5], ["Mn", "4g", 0, 0.3333, 0], ["Mn", "4h", 0, 0.1666, 0.5], ["O", "4i", 0.1307, 0, 0.3921], ["O", "4i", 0.2929, 0, 0.8932], ["O", "8j", 0.1999, 0.1643, 0.1068], ["O", "8j", 0.1306, 0.3333, 0.3918]], "relaxed_in": "r²SCAN+U+rVV10 (U = 2.4 eV on Ni and 1.7 eV on Mn)", "starting_structure": "a calculated one from the Alexandria database"}, "ground_state": {"method": "r²SCAN+U+rVV10", "program": "our DFT code", "energy_above_hull_meV_per_atom": 110, "magnetic_order": "ferromagnetic"}, "run_times": {"this_property": ["Our DFT code, r²SCAN+U+rVV10 single point with Bader charges (18 atoms, 256 k-points, spin-polarised): 51 s on 16 vCPUs (AMD EPYC)."]}}